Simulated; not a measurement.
{"formula": "CoAl6Si2", "space_group": "P-62m", "property": "optical response and colour of a metal", "method": {"name": "r²SCAN", "program": "dft", "known_error": "In our tests on 21 metals, its reflectance near 633 nm missed the measured one by 4 percentage points in the median, but by 19 to 28 in copper, TiN and AuAl₂, and in an earlier test by 38 in VN."}, "notes": ["The spectrum is that of independent particles, without local fields or spin–orbit coupling. The free electrons' damping isn't calculated, but taken as 0.1 eV. The transitions between bands are smeared by 0.1 eV, and their lifetimes, which would smooth peaks and dips, are left out.", "A reflectance is a flat surface's at normal incidence, and the colour is that of its mirror reflection in daylight. They and ε are means over polarisations. The film is free-standing and has that mean ε, and the sunlight is AM1.5G. The sphere is far smaller than the wavelength, and a value for a range is a mean over photon energy.", "The lowest plasmon is taken as the first energy at which ε₁ rises through zero with an ε₂ under 2, or under 5 if that zero is sharp. The strongest peak of energy loss can lie far higher. Over 8 eV ε₁ often grazes zero, so the plasmon can be many eV wide, and another zero could have counted. Its energy hasn't been tested against measurement.", "The remaining notes are on the crystal's structure and ground state.", "r²SCAN puts the magnetic metals Cr, Fe and Co too low in energy beside many of their compounds, so one that has been made can seem unstable, most of all where that element is among its competing phases."], "structure": {"cell": {"a": 6.548, "c": 3.662}, "sites": [["Co", "1a", 0, 0, 0], ["Al", "3f", 0.3744, 0, 0], ["Al", "3g", 0.755, 0, 0.5], ["Si", "2d", "1/3", "2/3", 0.5]], "relaxed_in": "r²SCAN", "starting_structure": "a calculated one from the Alexandria database"}, "values": {"unscreened_plasma_energy_of_free_electrons_eV": 5.13, "least_unscreened_plasma_energy_over_polarisations_eV": 3.94, "polarisation_of_plasmon_and_onset": "along c", "lowest_plasmon_eV": 17.67, "interband_onset_eV": null, "reflectance_percent": {"450 nm": 67, "550 nm": 63, "633 nm": 63, "650 nm": 64}, "permittivity_at_633_nm": {"ε1": 8.2, "ε2": 43}, "interband_ε2": {"0.5 eV": 34, "0.75 eV": 47, "1 eV": 32, "1.25 eV": 24, "1.5 eV": 34, "2 eV": 41, "3 eV": 39, "5 eV": 6.3}, "colour_CIELAB": {"L*": 84, "a*": 0, "b*": -3, "C*": 3}, "sunlight_absorbed_by_an_opaque_piece_percent": 36, "daylight_through_a_10_nm_film_percent": 9, "width_of_hyperbolic_range_eV": 0.0, "absorption_of_a_small_sphere_in_water_um2_per_um3": {"400 to 700 nm": 6.2, "700 to 1350 nm": 3.0}, "mean_interband_ε2_from_800_to_2500_nm": 35}, "ground_state": {"method": "r²SCAN", "program": "dft", "energy_above_hull_meV_per_atom": 73, "magnetic_order": "none"}, "notes_on_the_results": {"notes": ["The free electrons' plasma energy is 5.13 eV (3.9 across c and 6.9 along c). The plasmon is given for light polarised along c, where the crystal conducts best. That polarisation's ε₁ first rises through zero at 1.27 eV, but with an ε₂ of 29 that is too damped to count as a plasmon. The lowest zero that is sharp, or has little loss, is the plasmon at 17.67 eV.", "Up to 8 eV, the mean ε₂ of the transitions between bands has local peaks of 47 at 0.8 eV and 46 at 1.8 eV. For light polarised along c, the ε₂ of the transitions between bands is already over 1 at 0.3 eV, the lowest energy that is looked at, so no onset is given. A clear window, in which it stays under 1 just above the plasmon, is looked for only where the plasmon lies under 5 eV.", "At 633 nm, by axis, ε is 14 + 49i across c and −2.9 + 31i along c.", "Between 0.5 and 5 eV, a small sphere of it in water absorbs with its most prominent peak at 1.10 eV, where its cross-section for each volume is 3.5 μm² per μm³ and ε is 11 + 25i for the polarisation that absorbs most. By 5 eV that cross-section has risen further, to 37. The sphere's plasmon needs ε₁ near −3.5 and a small ε₂.", "From 0.46 eV to 1.26 eV, ε₁ is negative for one polarisation and positive for another, and that is the widest of several such stretches. But to count as hyperbolic it has to be larger in size than ε₂ in both, and no such range is 0.05 eV wide. Within that stretch it comes nearest at 1.10 eV, where ε is 11 + 25i across c and −13 + 31i along c."]}, "run_times": {"this_property": ["r²SCAN single point with independent-particle optics (9 atoms, 588 k-points, 47 empty bands): 5.3 min on 4 vCPUs (AMD EPYC)."]}}